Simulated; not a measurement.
{"what": "Decomposition of Zn(C2H5)I in the gas", "formula": "ZnC2H5I", "about": "The first step by which one uncharged molecule falls into two, in the gas, which competes with atomic layer deposition. Routes of several steps, chains of radicals, reactions between molecules and those on surfaces weren't searched, and any of them can be far faster. The molecule is a precursor, a co-reactant or a possible by-product of a cycle that deposits a conductor, and may never have been made. Formulas show which atoms are joined, and no multiple bonds.", "method": {"program": "The DFT code, in Gaussian basis sets, with all electrons and scalar relativity (X2C), but for the values that are marked as in plane waves.", "search": "The learned potential OrbMol-v2 searched each species' shapes, conformers and spins. It also ranked the breaking of every bond outside a ring, and the usual eliminations, in which an atom or group moves through a ring of up to six to another that then leaves. It sought the saddles of up to six with low products. DFT followed the loss of each ligand from a metal, and what the potential found likeliest of the rest. Retro-ene steps, those that break two bonds of a ring, and most within one alkyl group weren't searched.", "structures": "The lowest few forms of each low spin, and the saddles, were relaxed in PBE0-D3(BJ), which also gave the harmonic vibrations. That used x2c-TZVPPall on C and H, and the energies' basis on other atoms.", "energies": "Single points on those structures, each with a search for lower electronic states, in x2c-TZVPPall (quadruple zeta from K on) with added diffuse functions, and with no counterpoise correction. Open shells are unrestricted, and so is a singlet where that lowers it. Each species has the spin that is lowest in ωB97M-V, which is the main method, and a saddle has the molecule's. ωB97M(2) is a double hybrid, which can fail badly for a partly filled d shell.", "CCSD(T)": "On restricted Hartree–Fock orbitals, in x2c-TZVPPall, plus MP2's change on going to x2c-QZVPPall with added diffuse functions. Hf to Hg instead have cc-pwCVTZ-PP and cc-pwCVQZ-PP, with core potentials. The valence is correlated, with any shells just under it. It isn't extrapolated to a complete basis.", "plane_waves": "Four functionals that are used on metals' surfaces are shown for comparison, and enter no rate. They are PAW single points on the same structures and spins, with 10 Å or more between periodic images, and cutoffs centred on 510 or 570 eV. RPBE has no dispersion, and optB88-vdW is close kin to rev-vdW-DF2, so their agreement shows little.", "thermal_terms": "An ideal gas of rigid rotors with unscaled harmonic vibrations, in one conformer. The entropy of modes under about 100 cm⁻¹ is damped by Grimme's formula. All the methods share these terms, and the spin–orbit shift.", "charges_and_bond_orders": "Intrinsic charges come from the DFT code's own form of intrinsic atomic orbitals, and bond orders are Wiberg–Mayer indices in similar orbitals.", "rates": "A channel with a saddle has transition-state theory's rate, with no tunnelling. One without is a rough ceiling, as no path was calculated: the equilibrium constant, times the rate at which its products would rejoin at every collision of hard spheres 5 Å across. That ceiling and kT/h cap every channel. A barrier to rejoining, a change of spin or the need to line up can make the real rate lower by powers of ten. Each is then slowed to 100 Pa of N2 by Lindemann and Hinshelwood's formula, with strong collisions and harmonic states. They're forward rates alone, and an error of 10 kJ/mol changes one 8-fold at 300 °C. The shared entropies' error can be tenfold too, and isn't in the spread."}, "check_against_measurements": "A check on 9 measured activation energies (of β-hydride elimination from alkyls of B, Al and Ga, and of the decay of SiH4, Si2H6 and GeH4) missed its marks, as only 5 gave a saddle in PBE0. With ωB97M-V added for such saddles, 9 of the same cases give one, and ωB97M-V is off by a mean of 10 kJ/mol (6.3%), and most on Si2H6, whose saddle lies under its products. Its changes between like molecules are 83% off, and too few are clear for a verdict. On 36 measured main-group bond enthalpies (nearly all to H, halogens or alkyls, and none of them to Ga or In), ωB97M-V is off by a mean of 10 kJ/mol (3.1%), and passes the marks that were set beforehand. Bonds like this one missed the check: ωB97M-V puts the first bonds of ZnEt2, CdMe2 and HgMe2 15 to 26% over their measured values, and CCSD(T) is high too. Those had too few cases like this molecule's fastest channel to check it. Against 5 measured rates of silanes' and aluminium alkyls' eliminations at high pressure, the rates were off by a mean factor of 18.1 in ωB97M-V, 19.8 in PBE0-D3(BJ) and 86.0 in r²SCAN-D4. As free-energy barriers, in ωB97M-V, 8 differences between them of over 0.2 eV (0.68 on average) were 29% off, and 100% had the right sign. So ωB97M-V missed our pass mark (tenfold, with differences under 50% off and 85% right in sign). No transition metal's rate was checked, nor the slowing at low pressure.", "searched": {"starts_of_the_molecule": 28, "channels_ranked_by_the_learned_potential": 9, "saddles_sought": 3, "saddles_that_it_found": 2}, "channels": [{"reaction": "Zn(C2H5)I → ZnHI + C2H4", "how": "H moves from C to Zn through a ring of 4 atoms, and the bond between that Zn and C breaks", "products_less_the_molecule": {"enthalpy_at_298_K_kJ_per_mol": {"ωB97M-V": 104.6, "PBE0-D3(BJ)": 121.3, "r²SCAN-D4": 113.4, "ωB97M(2)": 110.5, "CCSD(T)": 114.5}, "agreement": "They agree on its sign, and span 17 kJ/mol, or 16% of ωB97M-V's.", "the_same_in_plane_waves": {"rev-vdW-DF2": 103.5, "r²SCAN+rVV10": 115.9, "optB88-vdW": 101.3, "RPBE": 91.1}, "PBE0-D3(BJ)_entropy_at_298_K_and_1_bar_J_per_mol_K": 134}, "saddle": {"notes": "It's the lowest of 16 tries with the learned potential, refined in PBE0-D3(BJ). It was followed downhill to both sides in PBE0-D3(BJ).", "over_the_molecule": {"enthalpy_at_298_K_kJ_per_mol": {"ωB97M-V": 205.8, "PBE0-D3(BJ)": 204.0, "r²SCAN-D4": 193.0, "ωB97M(2)": 208.3, "CCSD(T)": 204.9}, "agreement": "They agree on its sign, and span 15 kJ/mol, or 7% of ωB97M-V's.", "the_same_in_plane_waves": {"rev-vdW-DF2": 197.2, "r²SCAN+rVV10": 191.8, "optB88-vdW": 199.8, "RPBE": 203.7}, "spin–orbit_shift_within_those_kJ_per_mol (self-consistent two-component PBE0's)": -0.3, "PBE0-D3(BJ)_entropy_at_298_K_and_1_bar_J_per_mol_K": -9}, "in_PBE0-D3(BJ)": {"imaginary_wavenumber_cm⁻¹": 845, "breaking": [{"bond": "C–H", "length_Å": 1.68, "PBE0_order": 0.43}, {"bond": "Zn–C", "length_Å": 2.069, "PBE0_order": 0.21}], "forming": [{"bond": "Zn–H", "length_Å": 1.662, "PBE0_order": 0.15}], "atoms_Å": "Zn 0.000 0.000 0.000; C 1.698 1.167 -0.192; H 1.465 2.190 0.072; H 2.518 0.701 0.338; C 1.370 0.702 -1.493; H 1.954 -0.088 -1.949; H 0.015 -0.281 -1.638; H 0.919 1.377 -2.211; I -1.518 -0.772 1.712"}}, "forward_rate_at_300_°C": {"log10_per_s_in_100_Pa_of_N2": {"ωB97M-V": -6.1, "PBE0-D3(BJ)": -5.9, "r²SCAN-D4": -4.9, "ωB97M(2)": -6.3, "CCSD(T)": -6.0}, "in_ωB97M-V": {"at_high_pressure": {"log10_per_s": -6.1, "Arrhenius_energy_kJ_per_mol": 212, "log10_of_the_prefactor_per_s": 13.2}, "log10_of_the_share_of_10_Pa_of_this_reactant_that_this_step_alone_would_split_at_equilibrium": 0.0}}}, {"reaction": "Zn(C2H5)I → ZnI + C2H5", "how": "a ligand leaves the metal", "products_less_the_molecule": {"enthalpy_at_298_K_kJ_per_mol": {"ωB97M-V": 275.1, "PBE0-D3(BJ)": 261.4, "r²SCAN-D4": 253.2, "ωB97M(2)": 282.8, "CCSD(T)": 292.6}, "agreement": "They agree on its sign, and span 39 kJ/mol, or 14% of ωB97M-V's.", "the_same_in_plane_waves": {"rev-vdW-DF2": 259.0, "r²SCAN+rVV10": 254.8, "optB88-vdW": 254.7, "RPBE": 235.6}, "spin–orbit_shift_within_those_kJ_per_mol (self-consistent two-component PBE0's)": -1.3, "PBE0-D3(BJ)_entropy_at_298_K_and_1_bar_J_per_mol_K": 171}, "ceiling_on_the_forward_rate_at_300_°C": {"log10_per_s_in_100_Pa_of_N2": {"ωB97M-V": -7.2, "PBE0-D3(BJ)": -6.3, "r²SCAN-D4": -5.7, "ωB97M(2)": -7.8, "CCSD(T)": -8.5}, "in_ωB97M-V": {"at_high_pressure": {"log10_per_s": -6.2, "Arrhenius_energy_kJ_per_mol": 275, "log10_of_the_prefactor_per_s": 18.9}, "log10_of_the_share_of_10_Pa_of_this_reactant_that_this_step_alone_would_split_at_equilibrium": -6.0}}}, {"reaction": "Zn(C2H5)I → Zn(C2H5) + I", "how": "a ligand leaves the metal", "products_less_the_molecule": {"enthalpy_at_298_K_kJ_per_mol": {"ωB97M-V": 323.1, "PBE0-D3(BJ)": 327.3, "r²SCAN-D4": 326.1, "ωB97M(2)": 338.1, "CCSD(T)": 339.9}, "agreement": "They agree on its sign, and span 17 kJ/mol, or 5% of ωB97M-V's.", "the_same_in_plane_waves": {"rev-vdW-DF2": 312.1, "r²SCAN+rVV10": 328.2, "optB88-vdW": 308.7, "RPBE": 293.8}, "spin–orbit_shift_within_those_kJ_per_mol (self-consistent two-component PBE0's)": -31.8, "PBE0-D3(BJ)_entropy_at_298_K_and_1_bar_J_per_mol_K": 131}, "ceiling_on_the_forward_rate_at_300_°C": {"log10_per_s_in_100_Pa_of_N2": {"ωB97M-V": -12.7, "PBE0-D3(BJ)": -13.1, "r²SCAN-D4": -13.0, "ωB97M(2)": -14.1, "CCSD(T)": -14.3}, "in_ωB97M-V": {"at_high_pressure": {"log10_per_s": -12.7, "Arrhenius_energy_kJ_per_mol": 324, "log10_of_the_prefactor_per_s": 16.8}, "log10_of_the_share_of_10_Pa_of_this_reactant_that_this_step_alone_would_split_at_equilibrium": -9.2}}}], "these_channels_together": {"conditions": "10 Pa of the vapour in 100 Pa of N2. In ωB97M-V at 300 °C the fastest is Zn(C2H5)I → ZnHI + C2H4, which has the rate of its saddle. It's for single molecules, with no oligomer counted.", "fastest_of_them_at_300_°C": "the same in every method", "log10_of_the_forward_rate_per_s": {"100 °C": {"ωB97M-V": -16.4, "PBE0-D3(BJ)": -16.1, "r²SCAN-D4": -14.6, "ωB97M(2)": -16.7, "CCSD(T)": -16.2}, "200 °C": {"ωB97M-V": -10.2, "PBE0-D3(BJ)": -9.9, "r²SCAN-D4": -8.7, "ωB97M(2)": -10.4, "CCSD(T)": -10.1}, "300 °C": {"ωB97M-V": -6.1, "PBE0-D3(BJ)": -5.8, "r²SCAN-D4": -4.9, "ωB97M(2)": -6.3, "CCSD(T)": -6.0}, "400 °C": {"ωB97M-V": -3.1, "PBE0-D3(BJ)": -2.8, "r²SCAN-D4": -2.1, "ωB97M(2)": -3.4, "CCSD(T)": -3.1}}, "spread_across_methods_in_powers_of_ten": {"100 °C": 2.1, "200 °C": 1.7, "300 °C": 1.4, "400 °C": 1.3}, "°C_at_which_the_forward_rate_reaches_0.01_per_s": {"ωB97M-V": 450, "PBE0-D3(BJ)": 435, "r²SCAN-D4": 405, "ωB97M(2)": 460, "CCSD(T)": 450}, "°C_at_which_Zn(C2H5)I → ZnHI + C2H4_alone_would_split_1%_of_10_Pa_of_its_reactant_at_equilibrium": {"ωB97M-V": 90, "PBE0-D3(BJ)": 145, "r²SCAN-D4": 120, "ωB97M(2)": 110, "CCSD(T)": 125}}, "species": [{"species": "Zn(C2H5)I", "spin_in_ωB97M-V": "singlet", "in_PBE0-D3(BJ)": {"ligands": [{"ligand": "C2H5", "count": 1, "distances_Å": {"Zn–C": [1.935]}, "summed_bond_order": 0.62, "intrinsic_charge_e": -0.49}, {"ligand": "I", "count": 1, "distances_Å": {"Zn–I": [2.42]}, "summed_bond_order": 0.5, "intrinsic_charge_e": -0.65}], "centre's_charge_e": {"intrinsic": 1.13, "Bader": 0.78}, "dipole_moment_D": 2.37, "highest_filled_level_eV": -7.5, "orbital_gap_eV": 6.69, "zero_point_energy_kJ_per_mol": 171.7, "entropy_at_298_K_J_per_mol_K": 349, "atoms_Å": "Zn 0.000 0.000 0.000; C 1.569 0.525 -1.003; H 1.731 1.589 -0.812; H 2.422 0.001 -0.561; C 1.487 0.252 -2.502; H 2.402 0.568 -3.012; H 1.350 -0.809 -2.718; H 0.658 0.786 -2.971; I -1.973 -0.661 1.236"}}, {"species": "ZnI", "spin_in_ωB97M-V": "doublet", "in_PBE0-D3(BJ)": {"ligands": [{"ligand": "I", "count": 1, "distances_Å": {"Zn–I": [2.491]}, "summed_bond_order": 0.6, "intrinsic_charge_e": -0.66}], "centre's_charge_e": {"intrinsic": 0.66, "Bader": 0.42}, "atoms_Å": "Zn 0.000 0.000 0.000; I -1.907 -0.844 1.362"}}, {"species": "C2H5", "spin_in_ωB97M-V": "doublet", "in_PBE0-D3(BJ)": {"bond_lengths_Å": {"C–H": [1.08, 1.09, 1.1], "C–C": [1.48]}, "atoms_Å": "C 0.000 0.000 0.000; H -0.534 0.409 0.847; H -0.582 -0.301 -0.861; C 1.445 -0.302 0.085; H 1.968 0.394 0.744; H 1.925 -0.270 -0.895; H 1.629 -1.309 0.488"}}, {"species": "Zn(C2H5)", "spin_in_ωB97M-V": "doublet", "in_PBE0-D3(BJ)": {"ligands": [{"ligand": "C2H5", "count": 1, "distances_Å": {"Zn–C": [2.042]}, "summed_bond_order": 0.61, "intrinsic_charge_e": -0.51}], "centre's_charge_e": {"intrinsic": 0.52, "Bader": 0.28}, "atoms_Å": "Zn 0.000 0.000 0.000; C -0.171 -2.029 -0.160; H -1.070 -2.187 -0.761; H -0.374 -2.373 0.857; C 1.054 -2.689 -0.763; H 1.260 -2.327 -1.773; H 0.928 -3.775 -0.834; H 1.951 -2.511 -0.166"}}, {"species": "I", "spin_in_ωB97M-V": "doublet"}, {"species": "ZnHI", "spin_in_ωB97M-V": "singlet", "in_PBE0-D3(BJ)": {"ligands": [{"ligand": "H", "count": 1, "distances_Å": {"Zn–H": [1.514]}, "summed_bond_order": 0.61, "intrinsic_charge_e": -0.45}, {"ligand": "I", "count": 1, "distances_Å": {"Zn–I": [2.408]}, "summed_bond_order": 0.49, "intrinsic_charge_e": -0.64}], "centre's_charge_e": {"intrinsic": 1.09, "Bader": 0.76}, "atoms_Å": "Zn 0.000 0.000 0.000; H -0.171 1.373 0.613; I 0.272 -2.185 -0.975"}}, {"species": "C2H4", "spin_in_ωB97M-V": "singlet", "in_PBE0-D3(BJ)": {"bond_lengths_Å": {"C–H": [1.08], "C–C": [1.32]}, "atoms_Å": "C 0.000 0.000 0.000; H 0.339 -0.491 0.905; H 0.673 0.726 -0.442; C -1.177 -0.274 -0.539; H -1.516 0.216 -1.444; H -1.849 -1.000 -0.097"}}], "relaxed_again_in_plane_waves": {"method": "From the same search, relaxed in rev-vdW-DF2 with the spin held, and with vibrations by finite differences. Its entropy is harmonic, at 1 bar, with softer modes raised to 50 cm⁻¹.", "species": [{"species": "Zn(C2H5)I", "in_rev-vdW-DF2": {"spin": "singlet", "entropy_at_298_K_J_per_mol_K": 356, "wavenumbers_cm⁻¹_(imaginary_as_negative)": "61 86 200 228 263 531 629 920 942 996 1168 1217 1370 1408 1452 1455 2932 2946 2984 2989 3012"}}]}, "run_times": ["search over shapes, conformers and spins, with the learned potential OrbMol-v2, 6 runs (2 to 9 atoms): 12 to 41 s each on 4 vCPUs (AMD EPYC, Intel Xeon).", "rev-vdW-DF2 relaxations and vibrations in plane waves, in the DFT code (9 atoms): 716 s on 8 vCPUs (AMD EPYC).", "single points in four functionals in plane waves, in the DFT code, 9 runs (1 to 9 atoms): 59 to 297 s each on 8 vCPUs (AMD EPYC).", "PBE0-D3(BJ) relaxations and vibrations, in the DFT code, 7 runs (1 to 9 atoms): 8 to 209 s each on 4 vCPUs (AMD EPYC).", "single points in four functionals, with PBE0's charges and bond orders, in the DFT code, 8 runs (1 to 9 atoms): 8 to 100 s each on 4 vCPUs (AMD EPYC).", "survey of the ways to fall apart, with the learned potential OrbMol-v2 (9 atoms): 40 s on 4 vCPUs (AMD EPYC).", "PBE0 single points without and with spin–orbit coupling, in the DFT code, 8 runs (1 to 9 atoms): 3 to 40 s each on 4 vCPUs (AMD EPYC).", "CCSD(T) in a triple-zeta basis, and MP2 in a quadruple-zeta one, in the DFT code, 2 runs (9 atoms): 36 to 41 s each on 16 vCPUs (AMD EPYC).", "CCSD(T) in a triple-zeta basis, and MP2 in a quadruple-zeta one, in the DFT code, 4 runs (1 to 7 atoms): 5 to 21 s each on 4 vCPUs (AMD EPYC).", "CCSD(T) in a triple-zeta basis, and MP2 in a quadruple-zeta one, in the DFT code, 2 runs (3 to 8 atoms): 7 to 75 s each on 8 vCPUs (AMD EPYC).", "search for a saddle point, with the learned potential OrbMol-v2, 3 runs (9 atoms): 107 to 138 s each on 4 vCPUs (AMD EPYC).", "PBE0-D3(BJ) saddle search and vibrations, in the DFT code (9 atoms): 411 s on 4 vCPUs (AMD EPYC)."]}